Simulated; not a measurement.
{"formula": "BaSrSi4", "space_group": "Pnma", "property": "lattice thermal conductivity", "of": {"temperature_K": 600}, "method": {"name": "the phonons' Boltzmann equation with three-phonon, four-phonon and isotope scattering, and wave-like tunnelling between branches, on forces from r²SCAN", "program": "The DFT code, phono3py 4.13 and FourPhonon 1.3, with our own scripts for the force constants", "known_error": "In our tests near 300 K, some in PBEsol, crystals that were too anharmonic for this method or had imaginary modes came out at 0.3 to 4 times the measured value."}, "notes": ["The crystal is taken as perfectly ordered, and any mixing of its elements on one kind of site, as in a solid solution, would usually lower the conductivity, and greatly if their masses differ widely.", "An element's sites are numbered in the order in which the structure lists them.", "Wavevectors q are in the reciprocal axes of the conventional cell."], "caution": "Some of these results are doubtful; see the notes after them.", "structure": {"cell": {"a": 9.158, "b": 6.578, "c": 11.25}, "sites": [["Ba", "4c", 0.019, 0.25, 0.1868], ["Sr", "4c", 0.3579, 0.25, 0.906], ["Si", "4c", 0.1981, 0.25, 0.4624], ["Si", "4c", 0.4047, 0.25, 0.5952], ["Si", "8d", 0.1874, 0.0684, 0.6465]], "relaxed_in": "r²SCAN", "starting_structure": "a calculated one from the Alexandria database"}, "values": {"conductivity_W_per_m_K": null}, "ground_state": {"method": "r²SCAN", "program": "dft", "energy_above_hull_meV_per_atom": 50, "magnetic_order": "none"}, "notes_on_the_results": {"notes": ["The conductivity isn't settled, since at 600 K the calculated widths of its phonons are on average 9.0% of their frequencies, and we trust this perturbation theory only up to 8%. Without four-phonon scattering, whose calculated rates are unsure once they are so high, the mean width would be 3.9%. The fitted force constants give no imaginary phonon.", "The solution itself came to 0.59 W/(m K), as a mean over directions. That and the figures below may be far off, and count as no values. In our tests, crystals that were too anharmonic mostly came out at 0.4 to 0.9 times their measured conductivities, but CuI at 4 times. The force constants were fitted to the forces in 58 randomly displaced supercells, with Born charges found by perturbation theory with r²SCAN.", "By direction, the solution came to 0.55 W/(m K) along a, 0.67 along b and 0.54 along c.", "The heat capacity is 1.43 MJ/(m³ K). In displacements as large as classical thermal motion's, the cubic forces are 28% of the harmonic ones. The strongest bonds set that figure, which says little of a loosely held atom. Over all the modes, most of which carry little heat, the phonons' widths are on average 9.0% of their frequencies, and would be 3.9% without four-phonon scattering. Four-phonon collisions make 14% of the scattering of those that carry the heat.", "Half of the heat is carried by phonons below 33 cm⁻¹, and nine tenths below 72, in a spectrum that reaches 507 and whose widest gap runs from 172 to 292. Half is carried by free paths of over 11 nm, in modes that hold 0.52% of the heat capacity. Half is carried by phonons that are faster than 2.4 km/s, and half by those that live longer than 4.1 ps. These medians follow whichever modes still carry the heat, so more scattering can raise them.", "By frequency, 16% of the heat is carried below 20 cm⁻¹, and from there, in steps of 10 cm⁻¹, the shares are 32, 20, 10, 9, 4, 2, 3 and 2%, with 3% above 100. By branch, counted from the lowest at each wavevector, the first 6 carry 28, 24, 26, 3, 3 and 2%, and the other 66 together 13%.", "These are the 8 modes with the largest shares of the heat on this mesh of 225 wavevectors, each with its number of equivalent wavevectors, its frequency, speed and lifetime, and their joint share: branch 3 at q = (0, 1/9, 0), ×2, 25 cm⁻¹, 4.3 km/s, 11 ps, 4.5%; branch 3 at q = (1/5, 1/9, 0), ×4, 37 cm⁻¹, 4.0 km/s, 4.7 ps, 3.3%; branch 3 at q = (1/5, 0, 0), ×2, 21 cm⁻¹, 2.9 km/s, 13 ps, 3.1%; branch 3 at q = (0, 0, 1/5), ×2, 25 cm⁻¹, 4.1 km/s, 8.1 ps, 3.1%; branch 3 at q = (0, 1/9, 1/5), ×4, 35 cm⁻¹, 4.1 km/s, 4.4 ps, 2.9%; branch 2 at q = (0, 1/9, 0), ×2, 15 cm⁻¹, 2.7 km/s, 17 ps, 2.5%; branch 3 at q = (1/5, 0, 1/5), ×4, 38 cm⁻¹, 3.6 km/s, 4.1 ps, 2.4%; branch 2 at q = (0, 1/9, 1/5), ×4, 22 cm⁻¹, 2.6 km/s, 8.8 ps, 2.4%. The modes nearest Γ also stand for the longer waves that the mesh misses, so their shares, and those of the lowest frequencies, depend on the mesh.", "It would be 16% higher without four-phonon scattering, the same with one isotope of each element, and the same by relaxation times, which treat every collision as resisting the flow. Tunnelling between modes gives 31% of it, or 0.18 W/(m K), which is left out of the shares of the heat above. Our own correction for the longest sound waves, which phono3py's mesh samples poorly, gives 12% of the conductivity. In grains of 100 nm, whose walls scatter every phonon, it is 0.53 W/(m K), or 90% as much. That includes 0.18 W/(m K) of tunnelling, which was calculated again with the walls' scattering added to the modes' widths. Of the heat in those grains, tunnelling aside, half is carried below 35 cm⁻¹ and nine tenths below 78, and the lowest three branches carry 76%. With tunnelling, the conductivity within such a grain is 0.50 W/(m K) along a, 0.60 along b and 0.48 along c. Tunnelling isn't calculated again for the mean values without four-phonon scattering and with one isotope of each element, but is held at 0.18 W/(m K).", "By the fitted force constants, the lowest optical mode at Γ is 51 cm⁻¹, moving the atoms mostly along b, with 69% of its kinetic energy on Ba and 29% on Si (20% on Si3); and the lowest mode of the waves that double the cell, at q = (1/2, 0, 1/2), is 31 cm⁻¹, with 47% of its kinetic energy on Sr, 30% on Si (19% on Si3) and 23% on Ba. Under 40 cm⁻¹ the fit can be off by tens of cm⁻¹, and can hide a weak instability. A mode can be low because its atoms are heavy, so these shares needn't show which atom is held most loosely.", "At 600 K its phonons are strongly damped. Heat then also shifts their frequencies, which is left out, and can change the value by a third or more.", "A separate calculation of its harmonic spectrum, by frozen waves, found no imaginary mode at its own wavevectors.", "The remaining notes are on the crystal's structure and ground state.", "Another structure of this formula, one from the Materials Project in space group C222_1, lies 37 meV per atom below the crystal.", "At its size, the gap in r²SCAN is typically 20 to 40% too narrow, by our tests, and can be under half the real one."]}, "run_times": {"this_property": ["Drawing of randomly displaced supercells: 2 s on 4 vCPUs (AMD EPYC).", "r²SCAN single point, 62 runs: from 16 s (72 atoms, 4 k-points) to 89 s (120 atoms, 6 k-points) on 16 vCPUs (Intel Xeon), summing to 34 min.", "r²SCAN DFPT permittivity and Born charges with their ground state (24 atoms, 54 k-points, further k-points of its own for the field's response): 87 s on 16 vCPUs (Intel Xeon).", "phono3py and FourPhonon, phonon Boltzmann transport with three-phonon scattering and randomly sampled four-phonon processes, after a fit of force constants to given forces (24 atoms, 225 three-phonon q-points): 5.2 min on 16 vCPUs (AMD EPYC).", "Together these used 11 vCPU-hours."]}}